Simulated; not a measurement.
{"formula": "KSe3", "space_group": "C2", "property": "effective masses", "method": {"name": "r²SCAN+rVV10 without spin–orbit coupling or phonons, as the bare bands' conductivity masses, averaged over each edge's carriers at 300 K", "program": "The DFT code and BoltzTraP2 26.3.1"}, "notes": ["A carrier's mass is the harmonic mean over directions.", "The distance to the next band is the least at one k-point, among the states within 0.1 eV of the edge.", "Coordinates of k are in the reciprocal axes of the conventional cell."], "caution": "Some of these results are doubtful; see the notes after them.", "structure": {"cell": {"a": 11.207, "b": 5.376, "c": 8.107, "beta": 95.52}, "sites": [["K", "4c", 0.0728, 0, 0.2547], ["Se", "4c", 0.1349, 0.5089, 0.7045], ["Se", "4c", 0.1113, 0.4958, -0.0078], ["Se", "4c", 0.1966, 0.91, 0.6355]], "relaxed_in": "r²SCAN+rVV10", "starting_structure": "a calculated one from the Materials Project"}, "values": {"electron_mass_mₑ": 0.67, "electron_masses_by_direction_mₑ": {"at 14° from [10−1]": 0.35, "at 5° from [101]": 0.94, "along b": 1.6}, "electron_density_of_states_mass_mₑ": 1.2, "effective_density_of_conduction_states_at_300_K_per_cm3": 3.1e+19, "conduction_bottom_at": "near k = (1, 0.16, −0.5)", "distance_to_the_next_conduction_band_eV": 0.48, "hole_mass_mₑ": 0.86, "hole_masses_by_direction_mₑ": {"along a": 0.54, "along b": 0.89, "normal to the ab plane": 1.9}, "hole_density_of_states_mass_mₑ": 0.9, "effective_density_of_valence_states_at_300_K_per_cm3": 2.1e+19, "valence_top_at": "zone-boundary point k = (1, 0, −0.5)", "distance_to_the_next_valence_band_eV": 0.58}, "ground_state": {"method": "r²SCAN+rVV10", "program": "dft", "energy_above_hull_meV_per_atom": 67, "magnetic_order": "none"}, "notes_on_the_results": {"notes": ["The gap of these bands, 0.65 eV, is well under HSE06's with spin–orbit coupling, 1.13, so their edges may be other states than the real ones, or have other shapes.", "The remaining notes are on the crystal's structure and ground state.", "The crystal's relaxation moved far from the starting structure.", "Another structure of this formula, one built by analogy with a form of KS₃, in space group P2_1/c, lies 55 meV per atom below the crystal.", "At its size, the gap in r²SCAN+rVV10 is typically 20 to 40% too narrow, by our tests, and can be under half the real one."], "on_the_method": {"known_error": "These bands' gap is far from HSE06's, which our tests don't cover, and a light band's mass can then be off by a factor of two or more."}}, "run_times": {"this_property": ["r²SCAN+rVV10 single point with band energies, 5 runs (8 atoms, 96 k-points): from 12 s (bands at 69 k-points) to 22 s (bands at 280 k-points) on 16 vCPUs (AMD EPYC), summing to 88 s.", "BoltzTraP2, band interpolation and Boltzmann transport (8 atoms, 2 bands, 576 irreducible k-points): 4 s on 4 vCPUs (Intel Xeon).", "Together these used 24 vCPU-minutes."]}}